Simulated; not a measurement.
{"material": "amorphous Zn₄₆Ge₂₉Sn₂₅ oxide", "nominal_atomic_percent": {"Ge": 11.42, "O": 60.63, "Sn": 9.84, "Zn": 18.11}, "how_its_cells_were_made": "The learned potential PET-MAD-S 1.6 cooled 6 melts of about 100 atoms (starting temperature 3200 to 3900 K) at 70 to 86 K/ps, with its pressure corrected to DFT's, to 45% of their starting temperature, and then to 300 K in a few ps. VASP, in r²SCAN+rVV10 without spin, then relaxed each glass's atoms and volume at 0 K. Springs kept the hot anions from pairing. So fast a quench leaves more disorder than a real glass has, and the composition may really crystallise or unmix.", "cell": "Number 1 of 6. One cell's values scatter about the glass's.", "atoms_in_the_cell": {"Ge": 11, "O": 60, "Sn": 10, "Zn": 18}, "structure": {"method": "A learned potential's quench, last relaxed in r²SCAN+rVV10 by our DFT code.", "cubic_cell_side_angstrom": 10.64, "positions_angstrom": {"Ge": [[4.49, 5.2, 9.4], [6.5, 0.91, 10.16], [8.68, 4.51, 7.15], [4.34, 8.61, 2.27], [3.37, 2.92, 7.33], [9.07, 7.17, 1.38], [1.06, 6.79, 6.13], [4.41, 0.33, 7.78], [3.24, 4.06, 1.81], [1.14, 9.97, 4.04], [9.29, 1.91, 0.86]], "O": [[4.15, 4.55, 0.39], [5.18, 7.41, 1.31], [10.04, 10.54, 8.45], [10.15, 7.67, 6.21], [8.41, 1.44, 2.41], [2.29, 8.08, 6.3], [1.69, 4.85, 2.09], [8.37, 10.11, 4.04], [3.14, 7.77, 3.36], [9.16, 5.05, 8.77], [1.9, 0.4, 10.32], [6.26, 5.01, 9.62], [0.35, 8.33, 3.79], [5.84, 4.44, 5.32], [8.09, 1.03, 6.08], [7.07, 0.18, 8.47], [7.25, 8.3, 5.7], [4.06, 9.75, 1.02], [8.27, 8.18, 2.55], [0.21, 2.57, 3.76], [8.83, 3.7, 1.22], [1.18, 8.49, 9.21], [8.3, 3.21, 4.67], [2.72, 3.58, 5.81], [7.55, 5.85, 7.07], [1.37, 5.83, 4.67], [6.61, 4.29, 2.36], [2.82, 1.1, 7.46], [5.13, 9.93, 6.36], [10.13, 6.09, 2.29], [5.29, 9.08, 3.69], [1.74, 7.85, 1.17], [3.11, 2.32, 1.82], [4.06, 9.46, 8.66], [3.6, 6.72, 9.48], [4.06, 4.91, 3.1], [2.76, 10.2, 4.59], [8.16, 1.87, 10.0], [8.55, 8.2, 8.53], [10.27, 4.49, 6.41], [4.3, 4.4, 7.86], [5.0, 2.0, 6.94], [0.05, 0.14, 5.12], [10.35, 2.51, 8.22], [6.05, 7.65, 8.77], [7.64, 3.13, 7.46], [0.8, 5.19, 10.18], [0.32, 2.42, 0.71], [1.1, 10.51, 2.36], [6.01, 2.11, 0.76], [4.85, 1.11, 9.43], [9.88, 8.24, 0.29], [5.99, 1.46, 4.24], [8.21, 6.2, 4.31], [9.65, 0.06, 0.64], [4.65, 6.81, 5.53], [6.94, 10.03, 0.36], [1.43, 6.01, 7.62], [2.17, 3.18, 8.65], [7.89, 6.31, 0.47]], "Sn": [[1.41, 6.76, 2.82], [7.63, 6.5, 9.12], [8.73, 1.34, 8.0], [8.96, 8.18, 4.52], [3.9, 8.68, 5.18], [0.56, 4.36, 8.44], [6.57, 2.62, 5.75], [9.26, 1.39, 4.36], [0.84, 9.58, 0.44], [6.56, 6.34, 5.43]], "Zn": [[5.52, 5.73, 1.99], [1.18, 1.23, 8.74], [4.96, 8.48, 10.16], [10.35, 8.69, 7.95], [8.38, 4.49, 3.16], [6.35, 2.32, 2.61], [2.84, 8.11, 8.19], [0.92, 3.78, 5.02], [7.03, 3.92, 0.41], [8.09, 10.09, 2.01], [8.63, 9.58, 9.91], [1.7, 6.8, 10.15], [3.61, 0.96, 0.4], [6.5, 10.28, 4.78], [3.93, 4.89, 5.04], [1.29, 1.82, 2.29], [6.8, 8.99, 7.58], [0.01, 4.38, 1.05]]}}, "density": {"method": "The volume that VASP's r²SCAN+rVV10 gave after the learned potential's quench.", "known_error": "It was 4% from the measured density (root mean square) in 45 oxide glasses and dense films.", "g_per_cm3": 5.68}, "thermal_conductivity": {"method": "Calculated by the harmonic theory of Allen and Feldman, in r²SCAN+rVV10 without spin, by our plane-wave PAW DFT code. That relaxed the cell's atoms again at its volume, to 0.003 eV/Å, and found its force constants by perturbation theory, at 500 eV and Γ. They were interpolated to 4×4×4 wavevectors, with the long-ranged forces of the Born charges. A mode's diffusivity sums its couplings to the others by the heat flux, and we gave that sum's delta function a Gaussian's standard deviation of 1 meV, which is four spacings of the lower half of the modes. The modes have Bose–Einstein statistics, and the structure is frozen at every temperature. Anharmonicity, the long free paths of sound waves, any electrons' heat and a film's interfaces are left out.", "known_error": "It usually reads low, and it failed its check on films. For about 55 bulk oxide glasses at room temperature, it gave a median 0.8 of the measured value, and 0.65 to 1.1 for eight in ten. About a quarter of those were measured as diffusivities, which we multiplied by our own heat capacities. For 19 oxide and nitride films the median was 0.8 too, but that range was 0.5 to 1.6, and it predicted the changes between one laboratory's films no better than assuming none. In–Zn and In–Ga–Zn oxides read 0.45 to 0.75, and no oxide of Hf or Zr could be checked. Other temperatures are nearly unchecked, and the cold values can be much lower still, as Si₃N₄'s was at 100 K.", "at_300_k_w_per_m_k": 0.773, "along_x_y_and_z_at_300_k_w_per_m_k": [0.7, 0.837, 0.783], "by_temperature_w_per_m_k": {"100 K": 0.438, "150 K": 0.576, "200 K": 0.667, "250 K": 0.73, "300 K": 0.773, "400 K": 0.827, "500 K": 0.856, "600 K": 0.874}}, "dielectric_response": {"method": "Perturbation theory in r²SCAN+rVV10 by our DFT code, on a shifted 2×2×2 mesh, with the ions' part from the harmonic modes at Γ. One soft mode can dominate that part in a cell.", "known_error": "These weren't themselves checked against measurements. In 356 oxide cells both constants were a median 2% above those of a method in VASP, whose static constant erred by about 25% against measured oxides. That one was 1.6 to 1.8 times too high for five of nine films with much La or Zr, and only 0.4 to 0.6 of the four highest measured constants, those of Nb₂O₅, SrTa₂O₆, LaLuO₃ and a bismuth borate.", "electronic_dielectric_constant": 3.92, "static_dielectric_constant": 12.2, "mean_born_charges_e": {"Ge": 3.48, "O": -1.97, "Sn": 4.05, "Zn": 2.21}}, "run_times": ["r²SCAN+rVV10 relaxation, perturbation theory with a field and Allen–Feldman sums in our DFT code (99 atoms): 652 s on 16 vCPUs (AMD EPYC)."]}